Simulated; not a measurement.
{"formula": "PrCo2B2", "space_group": "I4/mmm", "property": "orbital make-up of the electronic states", "method": {"name": "r²SCAN, with Löwdin's projections of the states", "program": "our DFT code", "known_error": "In our tests on 61 crystals, our DFT code and VASP agreed within 0.05 eV on a centre and 1 point on a share nine times in ten, but another choice of orbitals often changes a share by 10 to 60% of itself, and typically moves a centre by 0.1 eV, or by 0.3 for an early metal's d and 0.7 for a metal's p."}, "notes": ["Our DFT code projects the states on free atoms' orbitals, made orthogonal by Löwdin's method, and our own script averages over energy, so counts and shares are approximate.", "A shell's centre is the mean energy of the middle 80% of its filled states, over all its element's atoms, and its marks are the means around their 10% and 90% points. Its count includes its share of the bonds, so a formally empty shell has one too.", "Energies are from the Fermi level, and states are counted down to −12 eV, or −17 for Pr 5d and B 2p. A shell may have gaps between its marks, so its centre is a mean and needn't be a level. Weight in a distant band can pull a mark far out, and the centre too.", "Densities of states are of both spins, and are converged to about 5%, except beside narrow peaks and in dips. Those at the Fermi level are averaged over about 0.1 eV, so beside a steep edge they take in its tail.", "The rest of the states lies in shells that aren't named, such as most elements' outer s, or in no orbital, as between the atoms. Most metals' empty p shells aren't projected on, so their neighbours' counts and shares take in part of that weight.", "The d shell of Pr is wide enough to take in part of the neighbours' states, so its weight in the filled states and at the Fermi level can be too high.", "The remaining notes are on the crystal's structure and ground state.", "Pr is calculated as trivalent, with its 4f electrons held in the core, so their moment and levels are left out. Its PAW file is pslibrary's, regenerated with an added f projector that was set by agreement with VASP."], "caution": "The crystal's structure or ground state is in some doubt; see the notes after the results.", "values": {"filled_shells": {"Pr 5d": {"electrons_per_atom": 2.1, "centre_eV": -2.84, "lower_mark_eV": -7.5, "upper_mark_eV": -0.4}, "Co 3d": {"electrons_per_atom": 7.8, "centre_eV": -2.36, "lower_mark_eV": -4.6, "upper_mark_eV": -0.9}, "B 2p": {"electrons_per_atom": 2.5, "centre_eV": -3.38, "lower_mark_eV": -5.5, "upper_mark_eV": -1.5}}, "states_at_the_fermi_level_per_eV_per_atom": 0.38, "mean_states_per_eV_per_atom_in_ranges_from_the_fermi_level": {"−1.5 to 0 eV": 0.79, "−0.3 to 0 eV": 0.44, "0 to 0.3 eV": 0.34, "0 to 1.5 eV": 0.57}, "shares_at_the_fermi_level_percent": {"Co 3d": 46, "Pr 5d": 31, "B 2p": 17, "the rest": 7}, "states_at_the_fermi_level_per_eV_per_atom_of_its_element": {"Pr 5d": 0.57, "Co 3d": 0.43, "B 2p": 0.16}}, "structure": {"cell": {"a": 3.57, "c": 10.1}, "sites": [["Pr", "2a", 0, 0, 0], ["Co", "4d", 0, 0.5, 0.25], ["B", "4e", 0, 0, 0.3331]], "relaxed_in": "r²SCAN", "starting_structure": "a calculated one from the Materials Project"}, "ground_state": {"method": "r²SCAN", "program": "our DFT code", "energy_above_hull_meV_per_atom": 0, "magnetic_order_without_4f_moments": "none"}, "notes_on_the_results": {"notes": ["Within 1.5 eV of the Fermi level the density of states, per eV and atom and averaged over about 0.1 eV, is highest (1.60) at −0.95 eV. It stays above half of that from −1.98 to −0.78 eV, which reaches beyond those 1.5 eV. Within 1.5 eV of the Fermi level it is lowest (0.32) at +0.25 eV.", "The remaining notes are on the crystal's structure and ground state.", "Learned potentials relaxed some other structures of this formula and put them higher, and DFT didn't calculate them, so one may still be lower."]}, "run_times": {"this_property": ["Our DFT code, r²SCAN single point with density of states (5 atoms, 11×11×11 k-mesh, 20×20×20 k-mesh for the density of states): 11 s on 16 vCPUs (AMD EPYC)."]}}